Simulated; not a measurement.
{"material": "amorphous Nb₀.₉Ti₀.₁O₂.₄₅ on SiGe", "family": "amorphous insulators on silicon, germanium and other cubic channels", "design": {"channel": "SiGe", "host": "Nb", "guest": "Ti", "share": 0.1, "nitrogen": 0}, "what": "one periodic stack of amorphous Nb₀.₉Ti₀.₁O₂.₄₅ and SiGe(001), with two interfaces", "formula": "Nb30Ti3Ge44O97Si44", "method": "A stack is periodic, with two abrupt interfaces on SiGe(001), and has no native oxide, interlayer, hydrogen or fixed charge. The insulator has just enough extra anions to take the electrons of the faces' cut bonds. The channel is an unstrained, ordered cell of eight atoms, and not a random alloy. The insulator was melted and quenched between the faces by the learned potential PET-MAD, with every mass set to 25 u, under restraints that keep the channel whole, its back bonds free of anions, the anions apart and the film unpolarised. Then r²SCAN relaxed it for up to about eight steps at one k-point, with the channel's inner planes held, and lined up the two sides by the potentials at their atoms. The insulator's edges are medians over 6 cells of the glass alone, which PET-MAD quenched and r²SCAN relaxed. They are from PBE0 with 1/ε∞ of exact exchange, in one snapshot of PET-MAD's zero-point and 300 K vibrations. The channel's edges are HSE06's at r²SCAN's lattice, with the valence edge raised as spin–orbit coupling raises r²SCAN's. The code is our DFT code, but for the channel's lattice and spin–orbit shift and the glass's ε∞, which are VASP's.", "check_against_measurements": {"summary": "This method failed its check, against internal photoemission from one group on 12 channels and photoemission from seven groups on silicon. Between channels, a change in the insulator's conduction edge over the channel's valence edge was 0.68 eV off (root mean square), where 0.5 was allowed and predicting no change gives 0.70. A change of insulator was 0.69 eV off for electrons, against 0.64, and 0.87 for holes, against 0.92. Without silica, both were about twice as far off as predicting no change. Against internal photoemission, the conduction edges of insulators other than silica lay 0.5 eV too low on silicon, on average, and 0.5 eV too high on germanium. Barriers for holes were 0.7 eV too high on average, and Al₂O₃'s and HfO₂'s on silicon 0.9 to 2.3 eV too high. Nine of the alloy channels weren't compared, SiGe among them. The channel's gap, which the barrier for electrons subtracts, is unchecked, as are the density, the permittivity and the bonds.", "properties": {}}, "caveats": ["The potential feels no long-range field, and it sets where the ions near the interface end up, and so the interface's dipole. Melting eight pairs again in r²SCAN moved their mean barriers by up to 0.7 eV, and the standard errors leave that out.", "A stack has a gap if r²SCAN gives it over 0.3 eV at its one k-point. The others are averaged in, and the mean is unsound if they are the majority.", "By our own rule, a cell is partly crystallised if its cations' strongest Bragg peak is over half a perfect crystal's. Glassy ones have 0.15 to 0.4 of it, and some lie between.", "The hybrid's gaps of these glasses can miss those of real films by about 2 eV either way. Silica's is 9.9 eV against a measured 8.9 (Afanas'ev and Stesmans, 2000)."], "this_stack": {"electron_barrier_ev": 0.347, "hole_barrier_ev": 4.177, "r2scan_gap_at_one_k_point_ev": 0.507}, "mean_of_all_stacks": {"electron_barrier_ev": 0.386, "hole_barrier_ev": 4.137, "percent_with_a_gap": 60.0}, "partly_crystallised": false, "strongest_bragg_peak_of_the_cations": 0.238, "mean_atom_of_the_channel_faces": {"bonds_to_insulator_anions": 2.125, "bonds_to_insulator_cations": 0.0, "bonds_along_the_face": 0.0, "share_with_under_four_bonds": 0.0}, "largest_force_left_ev_angstrom": 0.177, "quench_ps": 14.1, "structure_from_learned_potential": {"lattice_angstrom": [[11.106, 0.0, 0.0], [0.0, 11.106, 0.0], [0.0, 0.0, 37.052]], "sites_fractional": [["Si", 0.0363, 0.0083, 0.3762], ["Ge", 0.2181, 0.2362, 0.3719], ["Si", 0.9722, 0.4894, 0.3741], ["Ge", 0.2677, 0.7826, 0.3727], ["Si", 0.4855, 0.9786, 0.3747], ["Ge", 0.7701, 0.2749, 0.3784], ["Si", 0.5335, 0.5286, 0.3735], ["Ge", 0.7498, 0.7278, 0.3736], ["Si", 0.1086, 0.3798, 0.3365], ["Ge", 0.3819, 0.1266, 0.3389], ["Si", 0.1286, 0.8841, 0.3332], ["Ge", 0.3825, 0.6287, 0.3385], ["Si", 0.6259, 0.3775, 0.3381], ["Ge", 0.8836, 0.1203, 0.3423], ["Si", 0.6253, 0.8729, 0.3388], ["Ge", 0.8784, 0.6194, 0.3324], ["Si", 0.9975, 0.2464, 0.3003], ["Ge", 0.2542, 0.0087, 0.2984], ["Si", 0.0053, 0.7514, 0.2992], ["Ge", 0.2471, 0.5023, 0.3016], ["Si", 0.5042, 0.2517, 0.3011], ["Ge", 0.7492, 0.0028, 0.3023], ["Si", 0.5053, 0.7511, 0.3], ["Ge", 0.7446, 0.498, 0.298], ["Si", 0.1223, 0.125, 0.2623], ["Ge", 0.3778, 0.375, 0.2623], ["Si", 0.1223, 0.625, 0.2623], ["Ge", 0.3778, 0.875, 0.2623], ["Si", 0.6223, 0.125, 0.2623], ["Ge", 0.8778, 0.375, 0.2623], ["Si", 0.6223, 0.625, 0.2623], ["Ge", 0.8778, 0.875, 0.2623], ["Si", 0.0027, 0.0, 0.2248], ["Ge", 0.2472, 0.25, 0.2248], ["Si", 0.0027, 0.5, 0.2248], ["Ge", 0.2472, 0.75, 0.2248], ["Si", 0.5027, 0.0, 0.2248], ["Ge", 0.7472, 0.25, 0.2248], ["Si", 0.5027, 0.5, 0.2248], ["Ge", 0.7472, 0.75, 0.2248], ["Si", 0.1223, 0.375, 0.1873], ["Ge", 0.3778, 0.125, 0.1873], ["Si", 0.1223, 0.875, 0.1873], ["Ge", 0.3778, 0.625, 0.1873], ["Si", 0.6223, 0.375, 0.1873], ["Ge", 0.8778, 0.125, 0.1873], ["Si", 0.6223, 0.875, 0.1873], ["Ge", 0.8778, 0.625, 0.1873], ["Si", 0.0027, 0.25, 0.1499], ["Ge", 0.2472, 0.0, 0.1499], ["Si", 0.0027, 0.75, 0.1499], ["Ge", 0.2472, 0.5, 0.1499], ["Si", 0.5027, 0.25, 0.1499], ["Ge", 0.7472, 0.0, 0.1499], ["Si", 0.5027, 0.75, 0.1499], ["Ge", 0.7472, 0.5, 0.1499], ["Si", 0.1223, 0.125, 0.1124], ["Ge", 0.3778, 0.375, 0.1124], ["Si", 0.1223, 0.625, 0.1124], ["Ge", 0.3778, 0.875, 0.1124], ["Si", 0.6223, 0.125, 0.1124], ["Ge", 0.8778, 0.375, 0.1124], ["Si", 0.6223, 0.625, 0.1124], ["Ge", 0.8778, 0.875, 0.1124], ["Si", 0.0028, 0.002, 0.0737], ["Ge", 0.2485, 0.2478, 0.0748], ["Si", 0.0063, 0.4999, 0.0769], ["Ge", 0.2476, 0.7535, 0.0725], ["Si", 0.5006, 0.0031, 0.0749], ["Ge", 0.7513, 0.2399, 0.0732], ["Si", 0.5049, 0.5034, 0.0743], ["Ge", 0.7449, 0.7489, 0.0759], ["Si", 0.1174, 0.3742, 0.0388], ["Ge", 0.4006, 0.1482, 0.0377], ["Si", 0.1281, 0.8887, 0.0347], ["Ge", 0.3893, 0.6357, 0.0353], ["Si", 0.6223, 0.3696, 0.0386], ["Ge", 0.8896, 0.1289, 0.0319], ["Si", 0.6238, 0.8777, 0.039], ["Ge", 0.887, 0.6294, 0.0421], ["Si", 0.0208, 0.259, 0.9928], ["Ge", 0.2443, 0.0515, 0.0005], ["Si", 0.976, 0.7771, 0.0049], ["Ge", 0.2657, 0.4848, 0.0055], ["Si", 0.4991, 0.3302, 0.9879], ["Ge", 0.7606, 0.9777, 0.9964], ["Si", 0.517, 0.7631, 0.9965], ["Ge", 0.7906, 0.4689, 0.0077], ["O", 0.5353, 0.7698, 0.764], ["Ti", 0.0066, 0.7464, 0.4209], ["Nb", 0.4393, 0.8147, 0.5915], ["O", 0.3179, 0.8671, 0.4746], ["Nb", 0.3519, 0.4048, 0.4398], ["Nb", 0.2371, 0.1167, 0.8078], ["O", 0.4512, 0.2513, 0.4375], ["O", 0.6938, 0.6906, 0.9086], ["O", 0.4073, 0.4517, 0.6442], ["Nb", 0.1559, 0.5304, 0.8661], ["O", 0.4727, 0.2929, 0.8854], ["O", 0.0037, 0.914, 0.4074], ["O", 0.8731, 0.8642, 0.9892], ["O", 0.2364, 0.3285, 0.4128], ["O", 0.0228, 0.2979, 0.9483], ["O", 0.3261, 0.4879, 0.8506], ["O", 0.4516, 0.0398, 0.9032], ["O", 0.5051, 0.2141, 0.9606], ["O", 0.455, 0.7906, 0.9019], ["Nb", 0.6152, 0.3367, 0.7548], ["Nb", 0.9347, 0.954, 0.783], ["O", 0.6581, 0.9158, 0.8855], ["Nb", 0.4485, 0.2701, 0.5204], ["Nb", 0.8877, 0.7298, 0.7434], ["O", 0.7621, 0.3448, 0.7423], ["O", 0.1888, 0.7552, 0.4131], ["O", 0.1202, 0.1261, 0.8511], ["O", 0.2947, 0.7695, 0.7717], ["O", 0.3865, 0.1638, 0.6351], ["O", 0.3583, 0.3725, 0.4922], ["O", 0.3555, 0.1985, 0.8296], ["O", 0.4204, 0.6423, 0.5876], ["O", 0.0215, 0.6586, 0.7162], ["O", 0.0631, 0.0794, 0.9173], ["Nb", 0.1425, 0.6669, 0.9371], ["O", 0.1579, 0.2649, 0.7851], ["Nb", 0.6425, 0.5373, 0.9308], ["O", 0.3928, 0.3856, 0.7876], ["O", 0.3228, 0.9078, 0.617], ["O", 0.5391, 0.9741, 0.8094], ["Nb", 0.2258, 0.7095, 0.4723], ["O", 0.2958, 0.6109, 0.7032], ["O", 0.053, 0.5528, 0.9058], ["O", 0.5393, 0.598, 0.7013], ["Nb", 0.6445, 0.1053, 0.8061], ["O", 0.7228, 0.4233, 0.9031], ["O", 0.3207, 0.7367, 0.8365], ["Nb", 0.4168, 0.4785, 0.6935], ["O", 0.0421, 0.8052, 0.9078], ["O", 0.6108, 0.6888, 0.9702], ["O", 0.7068, 0.2356, 0.4213], ["O", 0.6796, 0.1383, 0.8591], ["O", 0.1216, 0.3689, 0.8591], ["O", 0.2887, 0.9461, 0.8145], ["O", 0.2452, 0.7988, 0.9503], ["O", 0.5847, 0.2403, 0.4969], ["Nb", 0.6317, 0.6497, 0.7425], ["O", 0.3042, 0.0444, 0.9547], ["Nb", 0.065, 0.9464, 0.8852], ["O", 0.5412, 0.5081, 0.8454], ["O", 0.2473, 0.6771, 0.5172], ["O", 0.8562, 0.8117, 0.7921], ["O", 0.794, 0.6087, 0.7634], ["Nb", 0.4657, 0.3625, 0.8381], ["Nb", 0.4188, 0.9643, 0.5022], ["O", 0.6065, 0.1547, 0.7601], ["O", 0.1304, 0.1583, 0.9916], ["O", 0.235, 0.9281, 0.8884], ["Nb", 0.847, 0.3377, 0.9329], ["O", 0.5225, 0.3592, 0.7106], ["O", 0.4659, 0.8772, 0.5428], ["O", 0.1712, 0.0891, 0.6826], ["O", 0.4855, 0.5599, 0.9108], ["Nb", 0.4417, 0.8275, 0.8043], ["O", 0.8783, 0.3904, 0.3904], ["Nb", 0.4037, 0.1834, 0.9203], ["O", 0.5433, 0.0128, 0.4753], ["Nb", 0.2149, 0.0152, 0.7262], ["Nb", 0.4301, 0.6299, 0.8676], ["O", 0.0548, 0.7281, 0.4678], ["Nb", 0.2456, 0.3895, 0.7647], ["Ti", 0.3389, 0.9059, 0.9262], ["O", 0.3667, 0.1164, 0.5215], ["O", 0.565, 0.4375, 0.9655], ["O", 0.383, 0.8853, 0.3887], ["O", 0.4772, 0.8648, 0.966], ["O", 0.8862, 0.0068, 0.8805], ["O", 0.874, 0.3347, 0.9907], ["O", 0.9262, 0.2929, 0.8898], ["O", 0.9159, 0.9155, 0.7357], ["O", 0.0995, 0.0254, 0.7685], ["O", 0.6338, 0.6229, 0.3874], ["Nb", 0.6064, 0.8231, 0.9249], ["O", 0.7489, 0.7492, 0.7146], ["O", 0.5869, 0.5078, 0.7665], ["O", 0.2164, 0.5456, 0.9641], ["O", 0.0251, 0.6921, 0.9731], ["O", 0.3119, 0.1034, 0.7588], ["O", 0.185, 0.8519, 0.7137], ["O", 0.2374, 0.4548, 0.5841], ["O", 0.1023, 0.6465, 0.8335], ["O", 0.5716, 0.8386, 0.6131], ["O", 0.2855, 0.5579, 0.4516], ["Nb", 0.0902, 0.2303, 0.8926], ["O", 0.0253, 0.5864, 0.402], ["O", 0.1812, 0.5427, 0.7663], ["O", 0.5322, 0.7366, 0.836], ["O", 0.4736, 0.3599, 0.5633], ["O", 0.4681, 0.4707, 0.4089], ["O", 0.5973, 0.2885, 0.8121], ["O", 0.1246, 0.1176, 0.3895], ["O", 0.2473, 0.2498, 0.9128], ["O", 0.3715, 0.9932, 0.6968], ["O", 0.2621, 0.6366, 0.8955], ["O", 0.0684, 0.7684, 0.7727], ["Nb", 0.3134, 0.0403, 0.6525], ["O", 0.7961, 0.506, 0.9599], ["Ti", 0.5797, 0.1608, 0.4428], ["Nb", 0.7449, 0.0577, 0.8978], ["Nb", 0.1825, 0.6904, 0.7322], ["O", 0.5557, 0.0514, 0.4057], ["O", 0.7036, 0.9641, 0.9493], ["O", 0.8072, 0.0621, 0.797], ["O", 0.05, 0.9037, 0.8315], ["Nb", 0.3853, 0.4752, 0.5934], ["O", 0.7642, 0.1939, 0.9344], ["Nb", 0.1703, 0.7927, 0.8125], ["O", 0.357, 0.3622, 0.9903], ["O", 0.2877, 0.3781, 0.7162], ["O", 0.8401, 0.7445, 0.4126]]}, "structure_after_r2scan": {"lattice_angstrom": [[11.106, 0.0, 0.0], [0.0, 11.106, 0.0], [0.0, 0.0, 37.052]], "sites_fractional": [["Si", 0.0332, 0.0086, 0.3747], ["Ge", 0.2156, 0.2341, 0.3727], ["Si", 0.9681, 0.4903, 0.3737], ["Ge", 0.2646, 0.7845, 0.3718], ["Si", 0.4789, 0.9813, 0.3741], ["Ge", 0.7673, 0.2777, 0.3776], ["Si", 0.5311, 0.5258, 0.3735], ["Ge", 0.7423, 0.7283, 0.3735], ["Si", 0.1084, 0.3788, 0.3378], ["Ge", 0.3779, 0.1296, 0.3388], ["Si", 0.1268, 0.8837, 0.3324], ["Ge", 0.3785, 0.6276, 0.3396], ["Si", 0.6243, 0.3774, 0.3378], ["Ge", 0.8801, 0.1228, 0.3427], ["Si", 0.6222, 0.8746, 0.3394], ["Ge", 0.8746, 0.6224, 0.3327], ["Si", 0.9972, 0.247, 0.3005], ["Ge", 0.2533, 0.008, 0.2979], ["Si", 0.0038, 0.7507, 0.2988], ["Ge", 0.2461, 0.5001, 0.3016], ["Si", 0.503, 0.2515, 0.3006], ["Ge", 0.7483, 0.0018, 0.3021], ["Si", 0.5033, 0.75, 0.3005], ["Ge", 0.7441, 0.4976, 0.2977], ["Si", 0.1223, 0.125, 0.2623], ["Ge", 0.3778, 0.375, 0.2623], ["Si", 0.1223, 0.625, 0.2623], ["Ge", 0.3778, 0.875, 0.2623], ["Si", 0.6223, 0.125, 0.2623], ["Ge", 0.8778, 0.375, 0.2623], ["Si", 0.6223, 0.625, 0.2623], ["Ge", 0.8778, 0.875, 0.2623], ["Si", 0.0027, 0.0, 0.2248], ["Ge", 0.2472, 0.25, 0.2248], ["Si", 0.0027, 0.5, 0.2248], ["Ge", 0.2472, 0.75, 0.2248], ["Si", 0.5027, 0.0, 0.2248], ["Ge", 0.7472, 0.25, 0.2248], ["Si", 0.5027, 0.5, 0.2248], ["Ge", 0.7472, 0.75, 0.2248], ["Si", 0.1223, 0.375, 0.1873], ["Ge", 0.3778, 0.125, 0.1873], ["Si", 0.1223, 0.875, 0.1873], ["Ge", 0.3778, 0.625, 0.1873], ["Si", 0.6223, 0.375, 0.1873], ["Ge", 0.8778, 0.125, 0.1873], ["Si", 0.6223, 0.875, 0.1873], ["Ge", 0.8778, 0.625, 0.1873], ["Si", 0.0027, 0.25, 0.1499], ["Ge", 0.2472, 0.0, 0.1499], ["Si", 0.0027, 0.75, 0.1499], ["Ge", 0.2472, 0.5, 0.1499], ["Si", 0.5027, 0.25, 0.1499], ["Ge", 0.7472, 0.0, 0.1499], ["Si", 0.5027, 0.75, 0.1499], ["Ge", 0.7472, 0.5, 0.1499], ["Si", 0.1223, 0.125, 0.1124], ["Ge", 0.3778, 0.375, 0.1124], ["Si", 0.1223, 0.625, 0.1124], ["Ge", 0.3778, 0.875, 0.1124], ["Si", 0.6223, 0.125, 0.1124], ["Ge", 0.8778, 0.375, 0.1124], ["Si", 0.6223, 0.625, 0.1124], ["Ge", 0.8778, 0.875, 0.1124], ["Si", 0.0027, 0.9991, 0.0735], ["Ge", 0.2499, 0.2459, 0.0749], ["Si", 0.0063, 0.4982, 0.0769], ["Ge", 0.2492, 0.75, 0.0731], ["Si", 0.5008, 0.0022, 0.0746], ["Ge", 0.7517, 0.2397, 0.0734], ["Si", 0.5055, 0.5024, 0.0744], ["Ge", 0.7458, 0.7472, 0.076], ["Si", 0.1145, 0.3681, 0.0391], ["Ge", 0.4, 0.1439, 0.0362], ["Si", 0.1284, 0.881, 0.0353], ["Ge", 0.3855, 0.6295, 0.0346], ["Si", 0.6248, 0.3704, 0.0386], ["Ge", 0.8834, 0.1213, 0.0318], ["Si", 0.6198, 0.8714, 0.0388], ["Ge", 0.8867, 0.6267, 0.0415], ["Si", 0.0179, 0.2453, 0.995], ["Ge", 0.2421, 0.0407, 0.0024], ["Si", 0.9775, 0.7729, 0.005], ["Ge", 0.2624, 0.4758, 0.0064], ["Si", 0.4916, 0.3118, 0.9922], ["Ge", 0.7585, 0.9666, 0.9971], ["Si", 0.5154, 0.7528, 0.9974], ["Ge", 0.7903, 0.4674, 0.0075], ["O", 0.5331, 0.7436, 0.7635], ["Ti", 0.9978, 0.7482, 0.4197], ["Nb", 0.4055, 0.7831, 0.5852], ["O", 0.315, 0.8691, 0.4701], ["Nb", 0.3502, 0.412, 0.4406], ["Nb", 0.2232, 0.0961, 0.8083], ["O", 0.4467, 0.2451, 0.449], ["O", 0.6799, 0.67, 0.9079], ["O", 0.4089, 0.4273, 0.6416], ["Nb", 0.1507, 0.5083, 0.8656], ["O", 0.4569, 0.2713, 0.8842], ["O", 0.995, 0.9139, 0.4054], ["O", 0.8756, 0.8599, 0.9885], ["O", 0.2425, 0.3199, 0.4145], ["O", 0.0186, 0.2765, 0.9494], ["O", 0.3224, 0.472, 0.8492], ["O", 0.4533, 0.0243, 0.9052], ["O", 0.502, 0.2024, 0.9612], ["O", 0.4493, 0.7748, 0.9011], ["Nb", 0.6104, 0.3112, 0.7546], ["Nb", 0.9295, 0.9308, 0.7815], ["O", 0.6572, 0.8965, 0.8858], ["Nb", 0.4541, 0.2647, 0.5109], ["Nb", 0.8858, 0.7067, 0.7418], ["O", 0.7584, 0.3141, 0.7432], ["O", 0.1825, 0.7576, 0.4118], ["O", 0.1169, 0.1065, 0.8518], ["O", 0.2934, 0.7255, 0.7732], ["O", 0.3472, 0.1414, 0.6294], ["O", 0.3732, 0.4018, 0.4923], ["O", 0.3497, 0.1722, 0.8267], ["O", 0.3825, 0.6103, 0.583], ["O", 0.0218, 0.6385, 0.7149], ["O", 0.0584, 0.061, 0.9174], ["Nb", 0.1361, 0.6499, 0.9366], ["O", 0.1482, 0.2445, 0.7863], ["Nb", 0.6334, 0.5163, 0.9328], ["O", 0.384, 0.3656, 0.787], ["O", 0.2969, 0.8805, 0.613], ["O", 0.5326, 0.9498, 0.8102], ["Nb", 0.2179, 0.7151, 0.4693], ["O", 0.2962, 0.585, 0.7021], ["O", 0.0483, 0.5333, 0.9051], ["O", 0.5381, 0.5708, 0.7002], ["Nb", 0.6369, 0.0816, 0.8071], ["O", 0.7091, 0.3989, 0.9054], ["O", 0.3161, 0.7262, 0.8381], ["Nb", 0.4141, 0.4506, 0.6908], ["O", 0.0415, 0.7879, 0.9047], ["O", 0.6088, 0.6768, 0.9712], ["O", 0.7005, 0.2352, 0.4203], ["O", 0.6734, 0.1175, 0.859], ["O", 0.1235, 0.3457, 0.86], ["O", 0.2809, 0.9244, 0.8086], ["O", 0.2414, 0.7817, 0.9486], ["O", 0.6046, 0.2284, 0.4978], ["Nb", 0.6283, 0.6247, 0.7407], ["O", 0.3, 0.0298, 0.9549], ["Nb", 0.0624, 0.9311, 0.8833], ["O", 0.5381, 0.485, 0.8474], ["O", 0.2443, 0.6892, 0.5148], ["O", 0.8576, 0.7832, 0.7906], ["O", 0.7934, 0.5818, 0.7603], ["Nb", 0.4584, 0.3431, 0.8383], ["Nb", 0.4175, 0.9593, 0.4988], ["O", 0.597, 0.1305, 0.7611], ["O", 0.1286, 0.1458, 0.9924], ["O", 0.2323, 0.9163, 0.8877], ["Nb", 0.8426, 0.3239, 0.9345], ["O", 0.522, 0.3359, 0.7096], ["O", 0.4444, 0.8666, 0.5403], ["O", 0.1469, 0.0576, 0.6798], ["O", 0.4739, 0.5443, 0.9122], ["Nb", 0.4383, 0.8017, 0.8036], ["O", 0.8737, 0.3928, 0.3908], ["Nb", 0.3977, 0.1638, 0.9232], ["O", 0.5517, 0.0007, 0.4749], ["Nb", 0.2079, 0.9988, 0.7238], ["Nb", 0.4255, 0.61, 0.8687], ["O", 0.0481, 0.7347, 0.4669], ["Nb", 0.241, 0.3591, 0.7623], ["Ti", 0.3357, 0.8901, 0.9262], ["O", 0.3657, 0.1155, 0.5139], ["O", 0.557, 0.4215, 0.9674], ["O", 0.3786, 0.8868, 0.3885], ["O", 0.4721, 0.8492, 0.9656], ["O", 0.8825, 0.9916, 0.8807], ["O", 0.873, 0.3314, 0.9901], ["O", 0.9263, 0.2882, 0.8913], ["O", 0.9089, 0.8913, 0.7342], ["O", 0.0877, 0.0049, 0.7669], ["O", 0.6302, 0.6202, 0.3881], ["Nb", 0.6014, 0.8046, 0.925], ["O", 0.7441, 0.7264, 0.7137], ["O", 0.5856, 0.4831, 0.7658], ["O", 0.2087, 0.5326, 0.9643], ["O", 0.0225, 0.6884, 0.972], ["O", 0.2938, 0.0973, 0.7551], ["O", 0.1952, 0.8284, 0.7159], ["O", 0.2223, 0.4054, 0.5858], ["O", 0.0999, 0.6233, 0.8317], ["O", 0.5352, 0.7954, 0.6089], ["O", 0.2769, 0.5624, 0.4482], ["Nb", 0.0858, 0.215, 0.8962], ["O", 0.0197, 0.5875, 0.4022], ["O", 0.1743, 0.5106, 0.763], ["O", 0.5279, 0.7111, 0.8351], ["O", 0.4582, 0.3353, 0.5583], ["O", 0.4725, 0.461, 0.4095], ["O", 0.5898, 0.2676, 0.812], ["O", 0.125, 0.1129, 0.3897], ["O", 0.2409, 0.2356, 0.916], ["O", 0.3567, 0.9835, 0.6922], ["O", 0.2559, 0.6147, 0.8945], ["O", 0.0679, 0.7471, 0.7712], ["Nb", 0.2854, 0.0143, 0.6478], ["O", 0.7917, 0.4987, 0.9589], ["Ti", 0.5827, 0.1556, 0.4441], ["Nb", 0.7409, 0.0395, 0.8987], ["Nb", 0.1843, 0.6645, 0.7315], ["O", 0.5422, 0.0564, 0.4062], ["O", 0.7004, 0.949, 0.9493], ["O", 0.7984, 0.0339, 0.7965], ["O", 0.046, 0.8841, 0.8298], ["Nb", 0.3698, 0.441, 0.5903], ["O", 0.7668, 0.1759, 0.935], ["Nb", 0.1659, 0.7689, 0.8118], ["O", 0.3513, 0.354, 0.9898], ["O", 0.287, 0.3515, 0.7135], ["O", 0.8319, 0.7453, 0.4128]]}, "definitions": "The barrier for holes is the channel's valence edge less the insulator's, and that for electrons is the insulator's conduction edge less the channel's. By our own rule, the glass's valence edge passes over one filled level for every 20 anions, which in oxides usually puts it 0.2 to 0.7 eV under the highest, and with nitrogen can put it further. Its conduction edge passes over up to as many empty levels that are spread over fewer than ten atoms.", "run_times": ["r²SCAN and HSE06 on the channel's crystal in our DFT code (8 atoms): 40 s on 16 vCPUs (AMD EPYC).", "melt, quench and vibrations of the glass with PET-MAD, 6 runs (100 atoms): 1,045 to 1,788 s each on 4 vCPUs (Intel Xeon).", "r²SCAN relaxation of the glass in our DFT code, 6 runs (100 atoms): 202 to 709 s each on 16 vCPUs (AMD EPYC, Intel Xeon).", "levels of the glass in our DFT code, once with HSE06 and twice with dielectric-dependent PBE0, 6 runs (100 atoms): 362 to 829 s each on 16 vCPUs (AMD EPYC, Intel Xeon).", "melt and quench of the insulator on the channel with PET-MAD, 10 runs (218 atoms): 491 to 1,138 s each on 16 vCPUs (AMD EPYC, Intel Xeon).", "r²SCAN relaxation of the stack in our DFT code, 10 runs (218 atoms): 275 to 552 s each on 16 vCPUs (AMD EPYC, Intel Xeon)."]}